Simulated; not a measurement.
{"formula": "K4PoSe", "space_group": "P4/mmm", "property": "refractive index and optical absorption", "method": {"name": "r²SCAN with spin–orbit coupling, by independent particles, with the shift that would give HSE06's gap without the coupling, and without excitons, local fields or phonons", "program": "dft", "known_error": "In our tests it missed 15 measured gaps of compounds of Tl, Pb or Bi by 0.4 eV on average, mostly too low, and eight refractive indices were 4% too high."}, "notes": ["Each transition is smeared by 0.1 eV, which limits how well an onset is placed.", "The remaining notes are on the crystal's structure and ground state.", "Nearly all the compounds of Po from which the hull is built are copies of like elements' compounds, so a missing competing phase is likelier than usual.", "Without spin–orbit coupling, the gap in r²SCAN+rVV10 of a compound of Pb, Bi or Po can be far wider than the real one, as it is in PbTe and Bi₂Te₃.", "With spin–orbit coupling a gap in r²SCAN+rVV10 is usually too narrow, so it needn't be nearer the real one than the gap without."], "caution": "Some of these results are doubtful; see the notes after them.", "structure": {"cell": {"a": 5.609, "c": 8.012}, "sites": [["K", "4i", 0, 0.5, 0.2668], ["Po", "1a", 0, 0, 0], ["Se", "1d", 0.5, 0.5, 0.5]], "relaxed_in": "r²SCAN+rVV10", "starting_structure": "a guess, made by putting other elements into another crystal's structure, with its cell estimated from like compounds, by learned potentials and a fit to DFT's volumes"}, "values": {"refractive_index_at_long_wavelengths": 1.93, "electronic_permittivity": 3.72, "refractive_index_at_589_nm": 2.14, "refractive_index_at_589_nm_by_polarisation": {"across c": 2.12, "along c": 2.19}, "birefringence_at_long_wavelengths": 0.017, "birefringence_at_589_nm": 0.076, "abbe_number": null, "onset_of_direct_absorption_at_1_per_μm_eV": 2.1, "onset_above_band_gap_eV": 0.22, "onset_of_direct_absorption_at_10_per_μm_eV": 3.09, "direct_absorption_at_589_nm_per_μm": 1.0, "efficiency_of_an_ideal_solar_cell_0.5_μm_thick_by_direct_absorption_percent": 19.9}, "ground_state": {"method": "r²SCAN+rVV10", "program": "dft", "energy_above_hull_meV_per_atom": 17, "magnetic_order": "none"}, "notes_on_the_results": {"notes": ["Every transition is moved up by 0.32 eV, which without the coupling would make the least direct gap 2.45 eV, as in HSE06. The coupling narrows r²SCAN's least direct gap by 0.56 eV, to 1.57 eV, which the shift makes 1.89 eV. It narrows r²SCAN's band gap by 0.50 eV, and the same change turns the 2.38 eV in HSE06 into 1.88 eV.", "Some polarisation reaches 1 per μm at 1.99 eV, and at 2.20 eV all of them do, a spread of 0.21 eV. By axis, it is first reached at 1.99 eV across c and 2.20 eV along c.", "Up to 9 eV, the mean ε₂, smoothed by 0.1 eV, has peaks of 3.3 at 3.9 eV and 4.6 at 5.7 eV.", "Light of 589 nm lies above the direct gap, so the index there is the real part of a complex one, which we haven't tested and which can change fast with the wavelength. The mean index rises by 0.1074 from 656 to 486 nm, for an Abbe number of 10.6, which doesn't count, since the crystal absorbs at or near those wavelengths.", "Sunlight (AM1.5G) offers 17.5 mA/cm² above the band gap of 1.88 eV, of which a film 500 nm thick on a mirror, with no reflection at its front, absorbs 13.7. With only the radiative loss of a perfect absorber with that gap, a film's efficiency would be 19.9%.", "Without the coupling, by the same functional and shift, absorption would reach 1 per μm at 2.57 eV, which is 0.19 eV above its band gap of 2.38 eV; the spread between polarisations would be 0.17 eV; the index at 589 nm would be 2.04; a film's efficiency would be 10.8%."]}, "run_times": {"this_property": ["r²SCAN single point, 2 runs (6 atoms): 8 s (36 k-points) and 11 s (150 k-points) on 4 vCPUs (Intel Xeon).", "r²SCAN single point with band energies, 2 runs (6 atoms, 36 k-points): 9 s (bands at 14 k-points) and 16 s (bands at 46 k-points) on 4 vCPUs (Intel Xeon).", "HSE06 single point (6 atoms, 32 k-points): 32 s on 16 vCPUs (Intel Xeon).", "r²SCAN+SOC single point with band energies (6 atoms, 36 k-points, with a search for the band edges over many further k-points): 44 s on 16 vCPUs (Intel Xeon).", "r²SCAN+SOC single point with independent-particle optics (6 atoms, 64 k-points, 8,000-point k-mesh for the optics, 86 empty bands): 24 min on 32 vCPUs (Intel Xeon).", "r²SCAN single point with independent-particle optics (6 atoms, 64 k-points, 8,000-point k-mesh for the optics, 43 empty bands): 2.5 min on 16 vCPUs (Intel Xeon).", "r²SCAN single point with independent-particle optics (6 atoms, 64 k-points, 43 empty bands, k·p interpolation between the k-points): 2.9 min on 4 vCPUs (Intel Xeon).", "Together these used 14 vCPU-hours."]}}